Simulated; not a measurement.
{"formula": "SrMgAg4Sn2", "space_group": "R-3m", "property": "orbital make-up of the electronic states", "method": {"name": "r²SCAN, with Löwdin's projections of the states", "program": "our DFT code", "known_error": "In our tests on 61 crystals, our DFT code and VASP agreed within 0.05 eV on a centre and 1 point on a share nine times in ten, but another choice of orbitals often changes a share by 10 to 60% of itself, and typically moves a centre by 0.1 eV, or by 0.3 for an early metal's d and 0.7 for a metal's p."}, "notes": ["Our DFT code projects the states on free atoms' orbitals, made orthogonal by Löwdin's method, and our own script averages over energy, so counts and shares are approximate.", "A shell's centre is the mean energy of the middle 80% of its filled states, over all its element's atoms, and its marks are the means around their 10% and 90% points. Its count includes its share of the bonds, so a formally empty shell has one too.", "Energies are from the Fermi level, and states are counted down to −12 eV, or −17 for Sn 5s and Sn 5p. A shell may have gaps between its marks, so its centre is a mean and needn't be a level. Weight in a distant band can pull a mark far out, and the centre too.", "Densities of states are of both spins, and are converged to about 5%, except beside narrow peaks and in dips. Those at the Fermi level are averaged over about 0.1 eV, so beside a steep edge they take in its tail.", "The rest of the states lies in shells that aren't named, such as most elements' outer s, or in no orbital, as between the atoms. Most metals' empty p shells aren't projected on, so their neighbours' counts and shares take in part of that weight.", "The empty d shell of Sr is projected on for the shares, and not for the counts.", "The d shell of Sr is wide enough to take in part of the neighbours' states, so its weight at the Fermi level can be too high.", "These states are calculated without spin–orbit coupling, which would split Sn 5p."], "values": {"filled_shells": {"Ag 4d": {"electrons_per_atom": 9.9, "centre_eV": -5.38, "lower_mark_eV": -6.1, "upper_mark_eV": -4.5}, "Sn 5s": {"electrons_per_atom": 1.7, "centre_eV": -7.58, "lower_mark_eV": -9.0, "upper_mark_eV": -2.6}, "Sn 5p": {"electrons_per_atom": 3.6, "centre_eV": -2.7, "lower_mark_eV": -6.0, "upper_mark_eV": -0.6}}, "states_at_the_fermi_level_per_eV_per_atom": 0.25, "mean_states_per_eV_per_atom_in_ranges_from_the_fermi_level": {"−1.5 to 0 eV": 0.34, "−0.3 to 0 eV": 0.29, "0 to 0.3 eV": 0.24, "0 to 1.5 eV": 0.31}, "shares_at_the_fermi_level_percent": {"Sn 5p": 34, "Sr 4d": 26, "Ag 4d": 7, "Sn 5s": 3, "the rest": 31}, "states_at_the_fermi_level_per_eV_per_atom_of_its_element": {"Sr 4d": 0.53, "Ag 4d": 0.035, "Sn 5s": 0.027, "Sn 5p": 0.34}}, "structure": {"cell": {"a": 4.754, "c": 27.508}, "sites": [["Sr", "3a", 0, 0, 0], ["Mg", "3b", 0, 0, 0.5], ["Ag", "6c", 0, 0, 0.1389], ["Ag", "6c", 0, 0, 0.4029], ["Sn", "6c", 0, 0, 0.2475]], "relaxed_in": "r²SCAN", "starting_structure": "a calculated one from the Alexandria database"}, "ground_state": {"method": "r²SCAN", "program": "our DFT code", "energy_above_hull_meV_per_atom": 92, "magnetic_order": "none"}, "notes_on_the_results": {"notes": ["Within 1.5 eV of the Fermi level the density of states, per eV and atom and averaged over about 0.1 eV, is highest (0.47) at +1.05 eV. Within 1.5 eV of the Fermi level it is lowest (0.23) at +0.50 eV."]}, "run_times": {"this_property": ["Our DFT code, r²SCAN single point with density of states, 2 runs (8 atoms, 9×9×9 k-mesh, 16×16×16 k-mesh for the density of states): 22 to 30 s each on 16 vCPUs (AMD EPYC).", "Of these, the runs added for the analysis of the shells (methods run: r²SCAN) used 8.0 vCPU-minutes.", "Of these, the runs added for the analysis of the Fermi level (methods run: r²SCAN) used 5.9 vCPU-minutes.", "A calculation may also rest on runs that weren't added for it."]}}